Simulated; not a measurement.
{"property": "hyperfine couplings of a paramagnetic defect, as ESR and ENDOR would see them", "host": "wurtzite AlN", "formula": "AlN", "defect": "As on a site of N", "symbol": "As_N", "charge": 2, "spin_S": "1", "method": "Every coupling is calculated by DFT, and not measured, in the plane-wave PAW program VASP 6.6.1 (a patched build), with the tensors as in Szász, Hornos, Marsman and Gali (Phys. Rev. B 88, 075202). Each is under its method's name: the screened hybrid HSE06; DD-PBE0, an unscreened hybrid with a share of 1/ε∞ = 0.236 of exact exchange (with ε∞ from r²SCAN in our DFT code); the meta-GGA r²SCAN; or the GGA PBEsol. With less exact exchange a trapped carrier tends to spread further. The cell has 160 sites, on r²SCAN's lattice from our DFT code, with the Γ point alone, a cutoff of 400 eV and the PAW files Al_GW, As_GW and N. The starting structure and the spin came from an earlier search over sites, shapes and spins, in r²SCAN and HSE06 in our DFT code. HSE06 relaxed it at that spin, aiming at forces under 0.05 eV/Å. Each method was then made self-consistent at that one structure and spin, from HSE06's orbitals. To show the one k-point's error, which is probably smaller in the hybrids, PBEsol was also run on a 2×2×2 Monkhorst–Pack mesh. The contact term includes VASP's perturbative term for the core's polarisation at N, which VASP finds with a GGA's potential in every method. It leaves out the frozen core's polarisation at Al and As. No zero-field splitting is given, since this method can't give one for spins on heavier atoms or on separate anions. The calculation is scalar-relativistic, with no spin–orbit coupling, and so has no g shift and no orbital term. It has no vibrations either. Nuclear spins, moments and abundances are from EasySpin's table, after Stone (IAEA INDC(NDS)-0658 and 0650).", "lab_check": "For nuclei other than transition-metal guests' own, the method passed its check against 73 measured couplings of 45 centres: HSE06's median error in a coupling's size was 7%, with 65 within 30%. DD-PBE0's was 7%, r²SCAN's 10% and PBEsol's 19%. HSE06's median error in 16 measured quadrupole couplings' sizes was 8%, and 58 of 71 centres had the point group of their source's model. Signs weren't checked, and many of the measured values were read from abstracts or from others' tables. Another 8 measured centres have no finished calculation.", "known_error": "In tests in HSE06 on a few centres, the largest coupling of the atom with the most spin changed by up to 7% in a cell twice as large (5 centres, in SiC, AlN, Si₃N₄ and HfO₂), by up to 3% with a higher cutoff and finer grids (9 centres), and by under 1% when relaxed further (10). In the first two of those tests, weaker couplings changed by up to 11% and 6%. All of those were at the Γ point. For five more centres in smaller cells of InGaZnO₄, In₂O₃ and ZnO, three of them at a mean-value point, the higher cutoff and finer grids changed none by over 4%. In narrower gaps the spin reaches further, and the errors are larger: for Se⁺ in Si, in PBEsol, 512 sites on a mesh changed the nearest Si's coupling by about 20%, and a weaker one by over a factor of two. Each PAW file was tested on a few small radicals or free ions, against all-electron X2C in PySCF in the same functional, with the coupling's operator by our own code. Each isotope below has VASP's error in a for the worst test with s-like spin, and for the worst with pure p or d spin, whose a comes from polarisation alone, where there was such a test. Those errors are percentages of the all-electron HSE06 value, and a positive one lies on the side away from zero. With p or d spin, much of r²SCAN's and PBEsol's difference from HSE06 in a is this error in the core's treatment, so b and the atoms' spins compare the functionals more fairly. The field gradients weren't tested in that way. Quadrupole couplings of B, Zn, Ga, Ge and In may be somewhat off. Searching 61 defects again, with three times the random moves, found a lower state at 7 of their 183 stable charges (4%).", "definitions": "Couplings are for H = S·A·I, with the state's whole spin S, and include the sign of the isotope's magnetic moment. The isotropic part a is the contact term. The axial part b is half of the dipolar principal value of largest size, so an axial tensor has a + 2b along its axis and a − b across it. At g = 2, 28.0 MHz splits a line by 1 mT. Vzz is the electric field gradient's principal value of largest size, and η is |Vxx − Vyy|/|Vzz|. In the methods other than HSE06, b and Vzz are from the principal values whose axes lie nearest to HSE06's. An atom's spin is the net spin, in electrons, of all the space that is nearer to it than to any other atom, so a vacancy's is shared among its neighbours. The parts by angular momentum are those within its PAW sphere, which misses much of a diffuse orbital and can take in some of a neighbour's. Places are in Å from the defect's middle. They and the axes are in the Cartesian frame of the primitive cell below. A small v is a vacancy.", "notes": ["Another state, with S = 0, was relaxed too, and in HSE06 lies 0.11 eV above this one.", "The quadrupole coupling of Al may be somewhat too small, through its PAW file."], "structure_in_HSE06": {"in_words": "One As lies on a 4-fold site of N, with 4 Al at 2.31 to 2.49 Å. Of the host's other atoms, these have drawn together: N–Al from 3.08 to 2.15 Å.", "atoms_as_element_x_y_z_spin": ["As 0.00 0.00 0.00 0.97", "Al 0.00 -2.14 0.88 0.02", "Al 1.85 1.17 0.91 0.08", "Al -1.85 1.17 0.92 0.08", "Al 0.00 0.02 -2.49 0.04"]}, "spin_on_all_atoms_by_element": {"HSE06": {"Al": 0.26, "As": 0.97, "N": 0.77}, "DD-PBE0": {"Al": 0.26, "As": 0.97, "N": 0.77}, "r²SCAN": {"Al": 0.24, "As": 0.91, "N": 0.84}, "PBEsol": {"Al": 0.28, "As": 0.84, "N": 0.88}, "PBEsol on the mesh": {"Al": 0.29, "As": 0.85, "N": 0.86}}, "isotopes": {"⁷⁵As": {"I": "3/2", "γ/2π_MHz/T": 7.315, "Q_barn": 0.314, "natural_abundance_percent": 100.0, "tests_on_radicals": {"with s-like spin": {"all_electron_a_in_HSE06_MHz": 1127, "VASP's_error_percent": {"HSE06": 2, "r²SCAN": -3, "PBEsol": 3}}, "with pure p spin": {"all_electron_a_in_HSE06_MHz": -25.0, "VASP's_error_percent": {"HSE06": 43, "r²SCAN": 218, "PBEsol": -30}}, "VASP's_error_in_b_in_HSE06_percent": 1}}, "²⁷Al": {"I": "5/2", "γ/2π_MHz/T": 11.103, "Q_barn": 0.1466, "natural_abundance_percent": 100.0, "tests_on_radicals": {"with s-like spin": {"all_electron_a_in_HSE06_MHz": 640, "VASP's_error_percent": {"HSE06": -1, "r²SCAN": -5, "PBEsol": 0}}, "with pure p spin": {"all_electron_a_in_HSE06_MHz": -118, "VASP's_error_percent": {"HSE06": 4, "r²SCAN": 11, "PBEsol": -4}}, "VASP's_error_in_b_in_HSE06_percent": 0}}, "¹⁴N": {"I": "1", "γ/2π_MHz/T": 3.078, "Q_barn": 0.02044, "natural_abundance_percent": 99.632, "tests_on_radicals": {"with s-like spin": {"all_electron_a_in_HSE06_MHz": 127, "VASP's_error_percent": {"HSE06": 2, "r²SCAN": 13, "PBEsol": 5}}, "with pure p spin": {"all_electron_a_in_HSE06_MHz": 26.2, "VASP's_error_percent": {"HSE06": 6, "r²SCAN": 67, "PBEsol": 22}}, "VASP's_error_in_b_in_HSE06_percent": 3}}}, "about_the_shells": "No symmetry was imposed on the runs. The approximate point group has those of the crystal's operations that keep the nearby atoms within 0.07 Å (0.2 Å in a flexible network, if its bonds match), and the main spins and their couplings within 15%, in HSE06 or on a mesh if one was run. Spins and tensors are averaged over it, since the supercell and its k-point often have less symmetry than the defect. Where they split like nuclei by more than that, the group found is too low. A shell is the nuclei of one element that lie about as far from the defect's middle and whose principal values match within about 5% of the largest, by symmetry or by chance. Its values are their mean, and its place, neighbours and axis are those of one of them. Only the defect's own atoms, those with the most spin and the most strongly coupled are given, and none that lies nearly as close to the defect's image in the next cell. The values are for one frozen structure, whose spin can be gathered on fewer atoms than ESR finds. A real centre that hops or tunnels between like distortions shows their average, and one on another of the host's sites may differ.", "approximate_point_group": "Cs", "shells": [{"nucleus": "⁷⁵As", "count": 1, "role": "the defect's own and the one with the most spin in HSE06", "place_Å": "0.00 0.00 0.00", "neighbours": "4 Al at 2.31 to 2.49 Å", "spin_on_each_atom": {"HSE06": 0.972, "DD-PBE0": 0.966, "r²SCAN": 0.913, "PBEsol": 0.841, "PBEsol on the mesh": 0.847}, "spin_in_its_sphere_in_HSE06": {"s": 0.011, "p": 0.601, "d": 0.004}, "isotropic_a_MHz": {"HSE06": 11.6, "r²SCAN": 16.9, "PBEsol": 42.0, "PBEsol on the mesh": 38.5}, "axial_b_MHz": {"HSE06": -105, "DD-PBE0": -105, "r²SCAN": -100, "PBEsol": -90.4, "PBEsol on the mesh": -90.7}, "principal_values_in_HSE06_MHz": [-199, 117, 117], "axis_of_b_in_HSE06": "0.00 1.00 0.08", "quadrupole_coupling_eQVzz/h_MHz": {"HSE06": -296, "DD-PBE0": -295, "r²SCAN": -277, "PBEsol": -254, "PBEsol on the mesh": -256}, "η_in_HSE06": 0.03}, {"nucleus": "²⁷Al", "count": 1, "place_Å": "0.00 0.02 -2.49", "from_the_nearest_atom_with_the_most_spin_Å": 2.49, "neighbours": "4 N at 1.85 to 2.15 Å, 1 As at 2.49 Å and 3 Al at 2.62 Å", "spin_on_each_atom": {"HSE06": 0.044, "DD-PBE0": 0.044, "r²SCAN": 0.039, "PBEsol": 0.045, "PBEsol on the mesh": 0.045}, "spin_in_its_sphere_in_HSE06": {"s": -0.004, "p": 0.004, "d": 0.013}, "isotropic_a_MHz": {"HSE06": -21.1, "DD-PBE0": -20.7, "r²SCAN": -17.8, "PBEsol": -8.62, "PBEsol on the mesh": -8.61}, "axial_b_MHz": {"HSE06": 2.23, "DD-PBE0": 2.23, "r²SCAN": 1.94, "PBEsol": 1.97, "PBEsol on the mesh": 1.97}, "principal_values_in_HSE06_MHz": [-23.7, -23.0, -16.6], "axis_of_b_in_HSE06": "0.00 -0.03 1.00", "quadrupole_coupling_eQVzz/h_MHz": {"HSE06": 16.1, "DD-PBE0": 16.1, "r²SCAN": 15.1, "PBEsol": 14.9, "PBEsol on the mesh": 14.9}, "η_in_HSE06": 0.08}, {"nucleus": "²⁷Al", "count": 2, "place_Å": "1.85 1.17 0.91", "from_the_nearest_atom_with_the_most_spin_Å": 2.37, "neighbours": "3 N at 1.83 to 1.85 Å and 1 As at 2.37 Å", "spin_on_each_atom": {"HSE06": 0.075, "DD-PBE0": 0.076, "r²SCAN": 0.069, "PBEsol": 0.07, "PBEsol on the mesh": 0.072}, "spin_in_its_sphere_in_HSE06": {"s": -0.001, "p": 0.018, "d": 0.014}, "isotropic_a_MHz": {"HSE06": -9.14, "DD-PBE0": -8.78, "r²SCAN": -6.59, "PBEsol": -2.51, "PBEsol on the mesh": -1.66}, "axial_b_MHz": {"HSE06": 5.2, "DD-PBE0": 5.2, "r²SCAN": 4.73, "PBEsol": 4.51, "PBEsol on the mesh": 4.62}, "principal_values_in_HSE06_MHz": [-14.5, -14.2, 1.25], "axis_of_b_in_HSE06": "0.83 0.43 0.35", "quadrupole_coupling_eQVzz/h_MHz": {"HSE06": 17.6, "DD-PBE0": 17.5, "r²SCAN": 16.1, "PBEsol": 15.7, "PBEsol on the mesh": 15.8}, "η_in_HSE06": 0.22}, {"nucleus": "²⁷Al", "count": 1, "place_Å": "0.00 -2.14 0.88", "from_the_nearest_atom_with_the_most_spin_Å": 2.31, "neighbours": "3 N at 1.84 to 1.86 Å and 1 As at 2.31 Å", "spin_on_each_atom": {"HSE06": 0.021, "DD-PBE0": 0.021, "r²SCAN": 0.018, "PBEsol": 0.024, "PBEsol on the mesh": 0.023}, "spin_in_its_sphere_in_HSE06": {"s": -0.002, "p": 0.001, "d": 0.005}, "isotropic_a_MHz": {"HSE06": -10.7, "DD-PBE0": -10.5, "r²SCAN": -10.5, "PBEsol": -7.6, "PBEsol on the mesh": -8.27}, "axial_b_MHz": {"HSE06": 1.29, "DD-PBE0": 1.31, "r²SCAN": 1.11, "PBEsol": 1.27, "PBEsol on the mesh": 1.21}, "principal_values_in_HSE06_MHz": [-12.1, -11.9, -8.16], "axis_of_b_in_HSE06": "0.00 0.96 -0.26", "quadrupole_coupling_eQVzz/h_MHz": {"HSE06": 11.5, "DD-PBE0": 11.4, "r²SCAN": 10.5, "PBEsol": 10.3, "PBEsol on the mesh": 10.3}, "η_in_HSE06": 0.39}, {"nucleus": "¹⁴N", "count": 2, "place_Å": "-1.59 0.96 -2.37", "from_the_nearest_atom_with_the_most_spin_Å": 3.01, "neighbours": "4 Al at 1.86 to 1.92 Å", "spin_on_each_atom": {"HSE06": 0.107, "DD-PBE0": 0.108, "r²SCAN": 0.113, "PBEsol": 0.111, "PBEsol on the mesh": 0.112}, "spin_in_its_sphere_in_HSE06": {"s": 0.005, "p": 0.075}, "isotropic_a_MHz": {"HSE06": 5.67, "DD-PBE0": 5.59, "r²SCAN": 7.0, "PBEsol": 4.39, "PBEsol on the mesh": 4.32}, "core's_part_of_a_in_HSE06_MHz": -2.78, "axial_b_MHz": {"HSE06": 2.91, "DD-PBE0": 2.91, "r²SCAN": 3.07, "PBEsol": 2.83, "PBEsol on the mesh": 2.85}, "principal_values_in_HSE06_MHz": [11.5, 2.78, 2.74], "axis_of_b_in_HSE06": "0.54 -0.33 0.77", "quadrupole_coupling_eQVzz/h_MHz": {"HSE06": -0.41, "DD-PBE0": -0.41, "r²SCAN": -0.42, "PBEsol": -0.4, "PBEsol on the mesh": -0.39}, "η_in_HSE06": 0.77}, {"nucleus": "¹⁴N", "count": 2, "place_Å": "-3.12 0.04 0.19", "from_the_nearest_atom_with_the_most_spin_Å": 3.13, "neighbours": "4 Al at 1.85 to 1.91 Å", "spin_on_each_atom": {"HSE06": 0.098, "DD-PBE0": 0.099, "r²SCAN": 0.101, "PBEsol": 0.101, "PBEsol on the mesh": 0.091}, "spin_in_its_sphere_in_HSE06": {"s": 0.004, "p": 0.071}, "isotropic_a_MHz": {"HSE06": 4.17, "DD-PBE0": 4.1, "r²SCAN": 5.41, "PBEsol": 2.95, "PBEsol on the mesh": 3.39}, "core's_part_of_a_in_HSE06_MHz": -2.64, "axial_b_MHz": {"HSE06": 2.73, "DD-PBE0": 2.74, "r²SCAN": 2.84, "PBEsol": 2.67, "PBEsol on the mesh": 2.36}, "principal_values_in_HSE06_MHz": [9.64, 1.45, 1.43], "axis_of_b_in_HSE06": "1.00 -0.03 -0.01", "quadrupole_coupling_eQVzz/h_MHz": {"HSE06": -0.47, "DD-PBE0": -0.47, "r²SCAN": -0.47, "PBEsol": -0.43, "PBEsol on the mesh": -0.4}, "η_in_HSE06": 0.66}, {"nucleus": "¹⁴N", "count": 1, "place_Å": "0.00 -1.84 -2.40", "from_the_nearest_atom_with_the_most_spin_Å": 3.02, "neighbours": "4 Al at 1.85 to 1.90 Å", "spin_on_each_atom": {"HSE06": 0.072, "DD-PBE0": 0.072, "r²SCAN": 0.078, "PBEsol": 0.077, "PBEsol on the mesh": 0.076}, "spin_in_its_sphere_in_HSE06": {"s": 0.003, "p": 0.052}, "isotropic_a_MHz": {"HSE06": 3.62, "DD-PBE0": 3.57, "r²SCAN": 4.46, "PBEsol": 2.71, "PBEsol on the mesh": 2.71}, "core's_part_of_a_in_HSE06_MHz": -1.9, "axial_b_MHz": {"HSE06": 2.0, "DD-PBE0": 1.99, "r²SCAN": 2.16, "PBEsol": 2.0, "PBEsol on the mesh": 1.98}, "principal_values_in_HSE06_MHz": [7.61, 1.64, 1.6], "axis_of_b_in_HSE06": "0.00 0.62 0.78", "quadrupole_coupling_eQVzz/h_MHz": {"HSE06": 0.26, "DD-PBE0": 0.26, "r²SCAN": 0.26, "PBEsol": 0.26, "PBEsol on the mesh": 0.24}, "η_in_HSE06": 0.66}, {"nucleus": "¹⁴N", "count": 2, "place_Å": "1.57 0.95 2.72", "from_the_nearest_atom_with_the_most_spin_Å": 3.28, "neighbours": "4 Al at 1.84 to 1.90 Å", "spin_on_each_atom": {"HSE06": 0.052, "DD-PBE0": 0.052, "r²SCAN": 0.056, "PBEsol": 0.057, "PBEsol on the mesh": 0.058}, "spin_in_its_sphere_in_HSE06": {"s": 0.002, "p": 0.037}, "isotropic_a_MHz": {"HSE06": 2.29, "DD-PBE0": 2.25, "r²SCAN": 2.95, "PBEsol": 1.72, "PBEsol on the mesh": 1.76}, "core's_part_of_a_in_HSE06_MHz": -1.39, "axial_b_MHz": {"HSE06": 1.49, "DD-PBE0": 1.49, "r²SCAN": 1.59, "PBEsol": 1.5, "PBEsol on the mesh": 1.53}, "principal_values_in_HSE06_MHz": [5.26, 0.83, 0.77], "axis_of_b_in_HSE06": "0.51 0.31 0.80", "quadrupole_coupling_eQVzz/h_MHz": {"HSE06": -0.23, "DD-PBE0": -0.23, "r²SCAN": -0.23, "PBEsol": -0.22, "PBEsol on the mesh": -0.22}, "η_in_HSE06": 0.51}], "agreement_between_methods": {"about": "Each is against HSE06. The overlap is 1 − Σ|s − s′|/Σ(|s| + |s′|) over all atoms, and is 1 where their spins are the same. The counts and the mean are over the shells above that have a principal value of 5 MHz or more in HSE06, and the mean is of the changes' sizes, in the principal value whose axis lies nearest to that of HSE06's largest. DD-PBE0 has nearly HSE06's share of exact exchange in this host, so their agreement is little test.", "DD-PBE0": {"overlap_of_the_atoms'_spins": 1.0, "shells_with_the_same_sign_of_a": "7 of 8", "same_strongest_shell": true, "mean_change_in_the_largest_principal_value_percent": 2}, "r²SCAN": {"overlap_of_the_atoms'_spins": 0.96, "shells_with_the_same_sign_of_a": "8 of 8", "same_strongest_shell": true, "mean_change_in_the_largest_principal_value_percent": 14}, "PBEsol": {"overlap_of_the_atoms'_spins": 0.93, "shells_with_the_same_sign_of_a": "8 of 8", "same_strongest_shell": true, "mean_change_in_the_largest_principal_value_percent": 26}}, "host_crystal": {"space_group": "P6_3mc", "primitive_cell_Å": ["3.1071 0.0000 0.0000", "-1.5536 2.6908 0.0000", "0.0000 0.0000 4.9789"], "supercell_matrix": [[-4, 0, 0], [1, -2, 2], [2, 5, 0]], "nearest_image_Å": 12.4}, "run_times": ["a rough start in PBEsol or PBEsol+U, an HSE06 relaxation, and the couplings in HSE06 and then in the three other methods, and in PBEsol on a mesh, in VASP (160 atoms): 2,834 s on 16 vCPUs (AMD EPYC).", "a rough start in PBEsol or PBEsol+U and an HSE06 relaxation of the other state, in VASP (160 atoms): 1,366 s on 16 vCPUs (AMD EPYC)."]}